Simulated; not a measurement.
{"formula": "MnScSe3", "space_group": "C2/m", "property": "Bader charges", "method": {"name": "r²SCAN, with Bader's analysis of the density", "program": "our DFT code", "known_error": "In our tests on over 100 crystals, our DFT code's and VASP's mean charges of an element differed by 0.01 e in the median, and by about 0.3 e at most, in perchlorates, where our DFT code's match a calculation with all the electrons."}, "notes": ["Sites are numbered by element in the order of the structure's list, and are given only where an element's atoms differ by 0.05 e or more.", "A Bader charge is not an oxidation state: in a salt it's usually smaller, and in an alloy it also counts how the atoms share the space.", "Our own script averages the atoms' charges, and gives any maximum of the density on a bond between two like atoms of a non-metal or metalloid to those atoms.", "The remaining notes are on the crystal's structure and ground state.", "r²SCAN can choose the wrong magnetic order, or give one to a crystal that really has none."], "caution": "The crystal's structure or ground state is in some doubt; see the notes after the results.", "values": {"mean_charges_e": {"Mn": 1.21, "Sc": 1.78, "Se": -1.0}, "charges_of_unlike_sites_e": {"Se1": -1.04, "Se2": -0.98}, "mean_basin_volumes_Å3": {"Mn": 11.5, "Sc": 10.8, "Se": 31.0}}, "structure": {"cell": {"a": 6.678, "b": 11.383, "c": 6.596, "beta": 113.07}, "sites": [["Mn", "4g", 0, 0.1617, 0], ["Sc", "4h", 0, 0.3359, 0.5], ["Se", "4i", 0.2083, 0, 0.2622], ["Se", "8j", 0.2272, 0.3216, 0.2357]], "relaxed_in": "r²SCAN", "starting_structure": "a calculated one from the Alexandria database"}, "ground_state": {"method": "r²SCAN", "program": "our DFT code", "energy_above_hull_meV_per_atom": 99, "magnetic_order": "antiferromagnetic"}, "notes_on_the_results": {"notes": ["The remaining notes are on the crystal's structure and ground state.", "Calculated moments can open a gap as narrow as this crystal's in one that is really a metal, as r²SCAN's do in TaSe₂, though a real gap may also be wider."]}, "run_times": {"this_property": ["Our DFT code, r²SCAN single point with Bader charges (10 atoms, 180 k-points, spin-polarised): 47 s on 16 vCPUs (AMD EPYC)."]}}